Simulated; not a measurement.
{"formula": "LaYSi", "space_group": "P4/nmm", "property": "a calculation that gave no result", "of": {"calculation": "magnetocrystalline anisotropy", "settings": {"functional": "r2SCAN", "self-consistent": false}}, "method": {"name": "magnetocrystalline anisotropy, for the crystal as relaxed in r²SCAN", "program": "dft"}, "notes": ["The remaining notes are on the crystal's structure and ground state.", "r²SCAN can give a metal moments that are too large, or that the real one lacks, and can choose the wrong order."], "caution": "The crystal's structure or ground state is in some doubt; see the notes after the results.", "structure": {"origin_choice": 2, "cell": {"a": 4.552, "c": 8.198}, "sites": [["La", "2c", 0.25, 0.25, 0.3647], ["Y", "2a", 0.75, 0.25, 0], ["Si", "2c", 0.25, 0.25, 0.7564]], "relaxed_in": "r²SCAN", "starting_structure": "a calculated one from the Alexandria database"}, "ground_state": {"method": "r²SCAN", "program": "dft", "energy_above_hull_meV_per_atom": 47, "magnetic_order": "ferromagnetic"}, "notes_on_the_results": {"notes": ["The anisotropy is not settled, since the spins' response to spin–orbit coupling could not be solved.", "The remaining notes are on the crystal's structure and ground state.", "Another structure of this formula, one built by analogy with a form of LaScSi, in space group I4/mmm, lies 12 meV per atom below the crystal."]}, "run_times": {"this_calculation": ["r²SCAN single point with force-theorem magnetic anisotropy, stopped by an error (6 atoms, 216 k-points, spin-polarised): 17 s on 16 vCPUs (Intel Xeon)."]}}